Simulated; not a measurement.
{"material": "amorphous SiO₂/largely crystalline HfO₂ with an oxide layer of 50% Po and 50% Th", "family": "dipole layers between amorphous silica and largely crystalline hafnia", "design": {"dopant": "Th", "codopant": "Po", "share": 50}, "added_cations_1e14_per_cm2": {"Po": 3.63, "Th": 3.63}, "method": "Learned potentials made this structure. NEP89 quenched the two films, and PET-MAD relaxed them, and then, with every mass set to 25 u, melted the middle of the stack at 5000 K, held it at 3200 K for 4.5 ps, cooled it to 1400 K in 9 ps and then to 100 K, and relaxed it. r²SCAN at 500 eV (PAW, Γ point, dipole correction) then relaxed it for up to 12 steps, towards 0.12 eV/Å. Atoms tagged 0 stayed where the potentials put them, and those tagged 2 moved as one body. The undoped stacks' and crystalline oxides' values were calculated beforehand in the DFT code, with the same PAW files. A threshold shift is the vacuum step of a blank, which is the same stack with a layer of HfO₂, less this stack's.", "check_against_measurements": "This method missed its check: for six elements, differences between mean shifts were 0.32 V off, where 0.25 was allowed and predicting no change gives 0.44. That supports a large change's direction, and not its size. The other quantities are unchecked. No measured shift was compared for Po. No measured shift was compared for Th.", "limits": "There is no silicon channel, gate metal or fixed charge, and the layer was put at the interface by hand. The potentials have no explicit long-range electrostatics. PET-MAD's energies favour large dipoles more than r²SCAN's do, so it probably exaggerates differences between layers. The slab's free faces can set its gap. The melt's height is fixed by an assumed volume for each oxide, which the added thickness mostly repeats.", "note": "This is one small glass. Its step scatters from glass to glass by 0.6 to 1.2 V, depending on the layer, so only the mean of many is a prediction. A state's shares are as the DFT code divides it among the atoms, and another division would give other shares.", "zero_of_the_shifts": "The blank only adds HfO₂ to HfO₂, which should shift nothing, yet its vacuum step lies 0.26 ± 0.05 V from that of the stack with no layer, for an unknown cause. So the zero of these shifts is unsure by about that much, and those from the blank were mostly more negative than the measured ones.", "threshold_shift_of_all_cells_V": {"mean": -0.834, "standard_error": 0.07, "cells": 127, "mean_from_the_stack_with_no_layer": -0.569}, "r2SCAN": {"vacuum_step_hafnia_less_silica_eV": -0.873, "slab_gap_eV": 3.625, "highest_filled_state_shares": {"O": 0.95, "Si": 0.0, "Hf": 0.05, "Th": 0.0, "Po": 0.01}, "lowest_empty_state_shares": {"O": 0.49, "Si": 0.01, "Hf": 0.02, "Th": 0.05, "Po": 0.42}, "threshold_shift_V": -0.589, "largest_force_left_eV_per_angstrom": 0.098, "dopants": {"Po": {"effective_coordination_number": 3.82, "oxygen_bond_angstrom": 2.09, "share_of_its_oxygens_on_Si": 0.12, "share_of_its_oxygens_on_Hf": 0.71}, "Th": {"effective_coordination_number": 5.46, "oxygen_bond_angstrom": 2.331, "share_of_its_oxygens_on_Si": 0.24, "share_of_its_oxygens_on_Hf": 0.47}}, "Si_O_Si_bridges": 45, "oxygens_on_one_Si": 6, "O_O_bonds": 0}, "structure_from_the_learned_potentials": {"cell_angstrom": [10.5, 10.5, 30.0], "elements": "O Si O O O O O O O O O O O Si Si Si O O Si Si O O O O Si Si O Si Si O Si O Si O O O O Si O Si Si O O O Si O O O O O Si O O O O O O O Si O Si O Si O O Si Si Si Si O O O Hf O O Hf Hf O O O O O O O O O O O O Hf O O O Hf O Hf O O O O O O Hf O Hf O O Hf Hf Hf O O Hf O O O Hf Hf O O O O Hf O Hf Hf O Hf O Hf O Hf O O Hf Hf O O O Hf O O O Hf O O O Th Th Po Th Po O O O O O O Po Th O Po O O O O O O", "tags": "011001110001000011001101111100011001001110000010100101100001111000110011111211222221112122211112112122211122112122221122112121221122211222111212111111111111111111111111", "positions_angstrom": [[9.02, 7.674, 6.257], [9.943, 8.146, 11.644], [3.21, 7.175, 10.875], [6.569, 7.898, 8.867], [5.704, 0.952, 7.909], [6.998, 10.013, 13.128], [7.298, 1.969, 12.295], [2.704, 1.742, 9.861], [7.184, 9.766, 6.319], [5.627, 4.313, 5.691], [6.888, 3.154, 7.576], [1.566, 5.149, 10.246], [9.786, 10.264, 6.217], [10.114, 6.482, 6.595], [3.222, 9.884, 6.537], [6.782, 3.162, 5.948], [1.904, 0.929, 19.094], [2.338, 9.178, 13.077], [4.653, 4.762, 6.957], [9.652, 3.538, 6.232], [5.678, 6.159, 10.57], [10.479, 9.666, 11.937], [3.261, 10.345, 8.089], [5.831, 2.616, 10.0], [7.423, 1.029, 13.667], [1.884, 6.724, 10.08], [2.01, 9.841, 10.369], [3.916, 4.264, 12.869], [9.175, 4.836, 8.854], [6.327, 1.685, 5.457], [5.993, 0.391, 6.385], [6.939, 9.918, 10.426], [1.578, 10.011, 11.941], [0.166, 2.249, 6.09], [3.303, 5.57, 6.532], [0.354, 4.835, 12.69], [5.41, 5.811, 7.923], [2.508, 6.942, 6.949], [5.25, 8.418, 11.925], [5.835, 2.168, 11.578], [7.744, 8.804, 9.568], [2.224, 7.022, 8.542], [3.272, 8.268, 6.457], [9.987, 6.098, 8.187], [8.67, 9.215, 6.748], [1.891, 0.118, 5.916], [8.618, 8.034, 10.7], [4.352, 3.371, 7.793], [5.12, 0.683, 11.703], [10.084, 5.055, 5.785], [0.534, 0.724, 6.619], [9.536, 4.611, 10.394], [1.067, 7.062, 6.238], [2.876, 3.568, 11.815], [1.907, 1.076, 12.346], [8.748, 9.251, 8.369], [8.274, 3.358, 5.376], [9.363, 3.619, 7.815], [5.638, 2.512, 8.382], [5.174, 3.303, 12.511], [6.054, 9.831, 11.8], [6.987, 7.179, 14.166], [0.436, 4.395, 11.148], [4.597, 10.316, 5.817], [0.81, 0.624, 8.249], [6.348, 6.304, 9.123], [2.1, 2.281, 11.265], [4.645, 6.958, 11.532], [2.168, 0.381, 9.139], [7.698, 5.417, 9.118], [9.488, 6.729, 17.156], [0.628, 7.44, 10.788], [9.142, 3.353, 20.117], [9.635, 7.464, 13.071], [7.307, 8.815, 21.085], [2.11, 0.649, 24.191], [2.344, 9.927, 20.417], [0.419, 3.574, 20.959], [3.858, 7.047, 24.623], [3.858, 9.854, 24.564], [7.357, 9.856, 24.572], [7.36, 1.798, 24.622], [3.859, 4.605, 24.569], [7.115, 10.466, 19.184], [0.609, 4.284, 15.922], [5.462, 3.322, 18.874], [9.099, 4.652, 22.615], [8.96, 5.063, 19.062], [9.108, 7.373, 22.808], [9.108, 0.651, 24.194], [5.607, 9.9, 22.61], [0.591, 1.078, 16.179], [9.651, 2.919, 18.111], [5.66, 9.786, 20.445], [1.629, 6.315, 19.545], [2.109, 5.899, 24.196], [6.88, 7.689, 16.941], [4.058, 6.38, 17.499], [9.098, 9.9, 22.61], [9.178, 5.749, 14.94], [7.357, 4.607, 24.577], [5.608, 4.651, 22.615], [5.61, 0.65, 24.195], [6.546, 4.575, 14.441], [3.831, 2.17, 19.011], [2.5, 8.76, 18.778], [3.859, 1.795, 24.622], [0.36, 3.236, 23.096], [0.155, 1.175, 18.208], [2.154, 4.558, 20.404], [2.106, 4.647, 22.613], [7.266, 5.033, 17.065], [3.861, 8.485, 23.093], [2.11, 2.121, 22.804], [5.609, 7.372, 22.81], [2.106, 9.896, 22.609], [3.844, 7.207, 19.23], [9.288, 4.611, 16.909], [0.357, 9.855, 24.561], [0.36, 7.047, 24.622], [3.872, 8.617, 20.986], [0.441, 9.04, 20.696], [0.36, 8.484, 23.092], [8.765, 3.073, 15.576], [7.359, 3.241, 23.099], [7.618, 6.56, 18.465], [7.36, 7.049, 24.624], [3.86, 3.236, 23.095], [2.398, 3.505, 18.764], [8.872, 9.832, 20.233], [0.361, 1.796, 24.621], [9.108, 5.902, 24.199], [5.611, 2.123, 22.81], [7.316, 3.441, 20.957], [5.551, 4.497, 20.489], [5.61, 5.9, 24.2], [9.109, 2.124, 22.808], [0.358, 4.606, 24.567], [3.845, 5.725, 20.595], [6.106, 9.695, 17.217], [4.743, 3.74, 16.199], [2.109, 7.37, 22.806], [3.111, 4.459, 14.235], [7.358, 8.49, 23.096], [6.102, 6.219, 19.657], [9.534, 1.275, 20.034], [4.469, 5.837, 12.699], [5.159, 5.991, 15.677], [1.179, 5.903, 14.518], [7.898, 5.547, 13.354], [8.732, 8.273, 15.329], [6.292, 2.63, 16.611], [8.931, 7.802, 19.524], [4.699, 9.164, 15.912], [0.657, 8.142, 15.46], [9.896, 9.858, 18.312], [6.35, 1.496, 14.787], [0.599, 2.792, 11.002], [0.336, 7.765, 18.65], [2.656, 9.167, 15.277], [4.988, 1.097, 17.456], [10.392, 2.31, 14.712], [3.833, 3.253, 20.93], [4.119, 0.631, 20.326], [5.242, 8.695, 18.82], [3.106, 7.078, 14.946], [7.775, 9.996, 16.209], [9.006, 0.869, 14.033]]}, "structure_after_r2SCAN": {"cell_angstrom": [10.5, 10.5, 30.0], "elements": "O Si O O O O O O O O O O O Si Si Si O O Si Si O O O O Si Si O Si Si O Si O Si O O O O Si O Si Si O O O Si O O O O O Si O O O O O O O Si O Si O Si O O Si Si Si Si O O O Hf O O Hf Hf O O O O O O O O O O O O Hf O O O Hf O Hf O O O O O O Hf O Hf O O Hf Hf Hf O O Hf O O O Hf Hf O O O O Hf O Hf Hf O Hf O Hf O Hf O O Hf Hf O O O Hf O O O Hf O O O Th Th Po Th Po O O O O O O Po Th O Po O O O O O O", "tags": "011001110001000011001101111100011001001110000010100101100001111000110011111211222221112122211112112122211122112122221122112121221122211222111212111111111111111111111111", "positions_angstrom": [[9.02, 7.674, 6.257], [10.009, 8.231, 11.627], [3.182, 7.062, 10.937], [6.569, 7.898, 8.867], [5.704, 0.952, 7.909], [7.034, 9.927, 13.034], [7.361, 1.869, 12.165], [2.715, 1.765, 9.775], [7.184, 9.766, 6.319], [5.627, 4.313, 5.691], [6.888, 3.154, 7.576], [1.51, 5.137, 10.149], [9.786, 10.264, 6.217], [10.114, 6.482, 6.595], [3.222, 9.884, 6.537], [6.782, 3.162, 5.948], [2.04, 0.657, 18.856], [2.355, 9.213, 13.132], [4.653, 4.762, 6.957], [9.652, 3.538, 6.232], [5.672, 6.12, 10.558], [10.563, 9.75, 11.864], [3.261, 10.345, 8.089], [5.819, 2.596, 9.994], [7.521, 0.928, 13.536], [1.873, 6.704, 10.067], [2.11, 9.845, 10.381], [3.965, 4.167, 12.786], [9.175, 4.836, 8.854], [6.327, 1.685, 5.457], [5.993, 0.391, 6.385], [6.9, 9.906, 10.372], [1.674, 10.048, 11.953], [0.166, 2.249, 6.09], [3.303, 5.57, 6.532], [0.393, 4.85, 12.627], [5.41, 5.811, 7.923], [2.508, 6.942, 6.949], [5.243, 8.353, 11.906], [5.863, 2.084, 11.55], [7.752, 8.8, 9.566], [2.224, 7.022, 8.542], [3.272, 8.268, 6.457], [9.987, 6.098, 8.187], [8.67, 9.215, 6.748], [1.891, 0.118, 5.916], [8.646, 8.089, 10.727], [4.352, 3.371, 7.793], [5.106, 0.618, 11.686], [10.084, 5.055, 5.785], [0.534, 0.724, 6.619], [9.516, 4.551, 10.388], [1.067, 7.062, 6.238], [3.003, 3.62, 11.586], [2.044, 1.119, 12.304], [8.748, 9.251, 8.369], [8.274, 3.358, 5.376], [9.363, 3.619, 7.815], [5.638, 2.512, 8.382], [5.198, 3.165, 12.536], [6.043, 9.771, 11.755], [7.211, 7.187, 14.135], [0.442, 4.372, 11.103], [4.597, 10.316, 5.817], [0.81, 0.624, 8.249], [6.348, 6.304, 9.123], [2.174, 2.307, 11.192], [4.646, 6.885, 11.544], [2.168, 0.381, 9.139], [7.698, 5.417, 9.118], [9.706, 6.464, 17.085], [0.639, 7.47, 10.746], [9.288, 3.063, 19.964], [9.771, 7.571, 13.076], [7.464, 8.541, 20.883], [2.272, 0.362, 23.997], [2.509, 9.68, 20.218], [0.584, 3.283, 20.765], [4.021, 6.76, 24.429], [4.021, 9.568, 24.369], [7.52, 9.569, 24.377], [7.523, 1.511, 24.428], [4.022, 4.318, 24.374], [7.255, 10.26, 19.037], [0.727, 4.037, 15.84], [5.581, 3.101, 18.647], [9.262, 4.365, 22.421], [9.077, 4.787, 18.94], [9.27, 7.086, 22.613], [9.271, 0.364, 23.999], [5.77, 9.613, 22.416], [0.69, 0.853, 15.991], [9.736, 2.639, 17.948], [5.819, 9.552, 20.284], [1.778, 6.06, 19.355], [2.272, 5.612, 24.002], [7.202, 7.597, 16.899], [4.247, 6.166, 17.346], [9.261, 9.613, 22.415], [9.366, 5.639, 14.829], [7.52, 4.32, 24.383], [5.771, 4.364, 22.42], [5.773, 0.363, 24.001], [6.767, 4.553, 14.192], [3.955, 1.921, 18.821], [2.673, 8.52, 18.555], [4.021, 1.508, 24.427], [0.522, 2.949, 22.901], [0.257, 0.903, 18.028], [2.298, 4.307, 20.211], [2.269, 4.36, 22.419], [7.402, 4.899, 16.916], [4.024, 8.198, 22.898], [2.272, 1.834, 22.61], [5.772, 7.085, 22.616], [2.269, 9.609, 22.414], [4.029, 6.957, 19.072], [9.413, 4.386, 16.79], [0.519, 9.568, 24.367], [0.522, 6.76, 24.427], [4.022, 8.363, 20.798], [0.62, 8.818, 20.508], [0.522, 8.197, 22.897], [8.857, 2.918, 15.424], [7.522, 2.954, 22.904], [7.813, 6.348, 18.396], [7.523, 6.762, 24.43], [4.022, 2.949, 22.901], [2.535, 3.261, 18.569], [9.053, 9.536, 20.082], [0.523, 1.509, 24.426], [9.27, 5.615, 24.004], [5.774, 1.836, 22.615], [7.447, 3.129, 20.764], [5.706, 4.222, 20.299], [5.773, 5.614, 24.005], [9.272, 1.837, 22.613], [0.52, 4.319, 24.372], [4.006, 5.445, 20.4], [6.278, 9.55, 17.106], [4.938, 3.691, 15.92], [2.272, 7.083, 22.612], [3.042, 4.244, 14.079], [7.521, 8.203, 22.901], [6.268, 5.967, 19.527], [9.696, 0.979, 19.861], [4.531, 5.742, 12.704], [5.43, 5.962, 15.538], [1.346, 5.734, 14.519], [8.112, 5.605, 13.238], [8.958, 8.212, 15.358], [6.387, 2.52, 16.438], [9.162, 7.53, 19.409], [4.936, 8.844, 15.804], [0.867, 7.965, 15.625], [10.014, 9.572, 18.068], [6.457, 1.438, 14.635], [0.647, 2.775, 11.011], [0.538, 7.525, 18.451], [2.835, 9.008, 15.338], [5.093, 0.911, 17.238], [10.488, 2.15, 14.598], [3.987, 2.978, 20.728], [4.26, 0.376, 20.126], [5.412, 8.458, 18.668], [3.246, 6.951, 14.845], [7.887, 9.966, 16.07], [9.106, 0.757, 13.872]]}, "run_times": ["melt and quench of 2 cells with the learned potential PET-MAD, 64 runs (168 atoms): 4,283 to 6,099 s each on 4 vCPUs (AMD EPYC).", "r²SCAN relaxation, 128 runs (168 atoms): 510 to 3,477 s each on 16 vCPUs (AMD EPYC, Intel Xeon).", "HSE06 single point, 4 runs (168 atoms): 760 to 1,526 s each on 16 vCPUs (AMD EPYC, Intel Xeon)."]}